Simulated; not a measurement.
{"series": "Capture at the (+3/+2) level of O_i in bixbyite In₂O₃, alone and with a neighbouring defect", "what_changes": "the neighbour", "about": "These values are gathered from the members' own records, and the series may have further members that aren't given here. A pair of members is compared in the methods that have both. The methods disagree on it if two put it in opposite orders, each by more than any stated margin, and it's otherwise too close to tell if one is within that margin. Signs are counted likewise. A percentage is null where the mean size is within the margin. Agreement between methods doesn't show that they're right.", "quantities": [{"quantity": "the level above the valence band, in eV", "methods_and_checks": ["DFT, in supercells of 120 to 224 sites, with the screened hybrid HSE06, r²SCAN with 1/ε∞ of exact exchange (DD-r²SCAN), the middle-range hybrid HISS and plain r²SCAN. Each has its own band edges and its own curves, along the line between the two charges' minima. A small v is a vacancy. HSE06's levels passed their lab check, missing 55 measured ones, mostly in Si, Ge and GaN, by 0.13 eV on average (10% of the gap), while HISS's and r²SCAN's failed it. HSE06's differences within a host missed by 0.14 eV, nearly their own mean size, its only three in oxides were about 0.4 eV too shallow, and no gate oxide or silicon nitride was checked."], "members": [{"member": "Mo_In–O_i", "note": "It lies on site 2 of In's 2 kinds (6 O at a mean 2.19 Å in the crystal). +2 is never the stable charge.", "HSE06": 1.45, "DD-r²SCAN": 1.76, "HISS": 1.64, "r²SCAN": 0.93}, {"member": "W_In–O_i", "note": "It lies on site 2 of In's 2 kinds (6 O at a mean 2.19 Å in the crystal). +2 is never the stable charge. Its own record has further notes.", "HSE06": 1.34, "DD-r²SCAN": 1.66, "HISS": 1.91, "r²SCAN": 0.3}], "agreement": {"margin": 0.03, "all methods": {"on_each_member's_sign": {"agree": 2, "disagree": 0}, "on_each_pair's_order": {"agree": 0, "disagree": 1}}, "DD-r²SCAN against HSE06": {"on_each_member's_sign": {"agree": 2, "disagree": 0}, "on_each_pair's_order": {"agree": 1, "disagree": 0}, "mean_difference": 0.315, "mean_absolute_difference_as_percent_of_the_mean_size": 22.6, "mean_absolute_difference_in_changes_between_members_as_percent_of_their_mean_size": 9.1}, "HISS against HSE06": {"on_each_member's_sign": {"agree": 2, "disagree": 0}, "on_each_pair's_order": {"agree": 0, "disagree": 1}, "mean_difference": 0.38, "mean_absolute_difference_as_percent_of_the_mean_size": 27.2, "mean_absolute_difference_in_changes_between_members_as_percent_of_their_mean_size": 345.5}, "r²SCAN against HSE06": {"on_each_member's_sign": {"agree": 2, "disagree": 0}, "on_each_pair's_order": {"agree": 1, "disagree": 0}, "mean_difference": -0.78, "mean_absolute_difference_as_percent_of_the_mean_size": 55.9, "mean_absolute_difference_in_changes_between_members_as_percent_of_their_mean_size": 472.7}}}, {"quantity": "the mean of the two charges' relaxation energies, in eV", "methods_and_checks": ["DFT, in supercells of 120 to 224 sites, with the screened hybrid HSE06, r²SCAN with 1/ε∞ of exact exchange (DD-r²SCAN), the middle-range hybrid HISS and plain r²SCAN. Each has its own band edges and its own curves, along the line between the two charges' minima. A small v is a vacancy. These missed their lab check: 20 in HSE06, mostly in GaN, were too large by 0.17 eV on average (53% of their mean), as an offset and not a factor, though changes within a host were good to 28%."], "members": [{"member": "Mo_In–O_i", "note": "It lies on site 2 of In's 2 kinds (6 O at a mean 2.19 Å in the crystal). +2 is never the stable charge. r²SCAN's rests on an extended curve.", "HSE06": 0.94, "DD-r²SCAN": 0.99, "HISS": 1.06, "r²SCAN": 0.79}, {"member": "W_In–O_i", "note": "It lies on site 2 of In's 2 kinds (6 O at a mean 2.19 Å in the crystal). +2 is never the stable charge. Its own record has further notes. HSE06's, DD-r²SCAN's and r²SCAN's rest on an extended curve. In r²SCAN the relaxation energy of W_In–O_i(+3) is from a calculated point that the curves leave out, where the carrier has partly spread.", "HISS": 2.37}]}, {"quantity": "the classical barrier to capturing a hole, in eV, where the level is in the gap and the curves give one under 2.5", "methods_and_checks": ["DFT, in supercells of 120 to 224 sites, with the screened hybrid HSE06, r²SCAN with 1/ε∞ of exact exchange (DD-r²SCAN), the middle-range hybrid HISS and plain r²SCAN. Each has its own band edges and its own curves, along the line between the two charges' minima. A small v is a vacancy. These missed their lab check: half of 16 in HSE06 were 0.12 to 2.3 eV where the measured activation energy is under 0.09, so a high one doesn't show that the real capture is slow."], "members": [{"member": "Mo_In–O_i", "note": "It lies on site 2 of In's 2 kinds (6 O at a mean 2.19 Å in the crystal). +2 is never the stable charge.", "r²SCAN": 0.01}, {"member": "W_In–O_i", "note": "It lies on site 2 of In's 2 kinds (6 O at a mean 2.19 Å in the crystal). +2 is never the stable charge. Its own record has further notes.", "HSE06": 0.29, "DD-r²SCAN": 0.19, "HISS": 0.21, "r²SCAN": 0.58}]}]}